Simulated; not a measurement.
{"reaction": "V(OtBu)4 + H2O → V(OH)(OtBu)3 + tBuOH", "what": "Exchange of OtBu in tetrakis(tert-butoxo)vanadium with H2O, in the gas", "ligands": {"OtBu": "tert-butoxo", "OH": "hydroxo"}, "about": "Each species is calculated as one uncharged molecule in vacuum, in its lowest form found, whatever its form in a real solid, liquid or vapour. Molecules are chosen to fill series, and some have never been made.", "series": ["Exchange of OtBu in M(OtBu)4 with H2O, in the gas", "Exchange of X in VX4 with H2O, in the gas"], "method": {"program": "The DFT code, in Gaussian basis sets, with all electrons and scalar relativity (X2C).", "structures": "Shapes, conformers and spins were searched with the learned potential OrbMol-v2. The lowest few of each spin were then relaxed in PBE0-D3(BJ), which also gave the harmonic vibrations. That used x2c-TZVPPall on C and H, and the energies' basis on other atoms.", "energies": "Single points on those structures, each with a search for lower electronic states, in x2c-TZVPPall (quadruple zeta from K on) with added diffuse functions, and with no counterpoise correction. Open shells are unrestricted, and so is a singlet where that lowers it. Each species has the spin that is lowest in ωB97M-V, which is the main method. ωB97M(2) is a double hybrid. Its second-order term can fail badly for a partly filled d shell, above all in the first row.", "thermal_terms": "An ideal gas at 1 bar, of rigid rotors with PBE0-D3(BJ)'s unscaled harmonic vibrations. The entropy of modes under about 100 cm⁻¹ is damped by Grimme's formula. Only one conformer counts, so entropies and free energies of floppy molecules are rough. All the methods share these terms, and the spin–orbit shift.", "charges_and_bond_orders": "Intrinsic charges and spin populations come from the DFT code's own form of intrinsic atomic orbitals, and bond orders are Wiberg–Mayer indices in similar orbitals.", "spin_orbit_coupling": "Only degenerate radicals' first-order lowering is counted, from their PBE0 orbitals, or for a free atom from the DFT code's built-in PBE atom."}, "check_against_measurements": "This reaction counts as unchecked, as the check had too few cases like it. On 30 measured exchange enthalpies (nearly all the mean, per ligand, of replacing all of a centre's halides, methyls or hydrides with HF or water), ωB97M-V is off by a mean of 5 kJ/mol (11%), and passes the marks that were set beforehand.", "check_of_the_search": "Of 139 random reactions that were searched again, with 2.5 times the effort and other random starts, 0 of 263 species and 2 of 32 saddles came out over 4 kJ/mol lower. The largest fall in a barrier was 41 kJ/mol (13%). The reaction enthalpies moved by a mean of 0.1 kJ/mol (0.04%). That leaves out 1 whose repeat hadn't ended.", "products_less_reactants": {"enthalpy_at_298_K_kJ_per_mol": {"ωB97M-V": 21.8, "PBE0-D3(BJ)": 21.4, "r²SCAN-D4": 20.7, "ωB97M(2)": 26.2}, "agreement": "The 4 values agree on its sign. They span 5 kJ/mol, or 25% of ωB97M-V's.", "its_parts_kJ_per_mol": {"ωB97M-V electronic energy": 21.4, "spin–orbit shift": 0.0, "PBE0-D3(BJ) zero-point energy": 4.6, "heating to 298 K": -4.2}, "PBE0-D3(BJ)_entropy_at_298_K_J_per_mol_K": 51, "ωB97M-V_Gibbs_energy_at_1_bar_kJ_per_mol": {"298 K": 7, "500 K": -6, "700 K": -20}, "D3(BJ)_dispersion's_part_of_PBE0's_value_kJ_per_mol": 18.1}, "barrier": {"path": "One step, in the reactant's spin, in which one molecule of the co-reactant binds to the centre, and passes a hydrogen to the leaving ligand's donor atom. No other mechanism was searched, and one may be faster. Any complex of the two reactants isn't calculated here. Where a Lewis acid meets a base such as NH3 or H2O, the barrier from their complex can be higher by 100 kJ/mol or more.", "search": "It's the lowest found in 48 tries with the learned potential OrbMol-v2, refined in PBE0-D3(BJ). Only the potential's own saddle, which lies close by, was followed downhill to both sides.", "check_against_measurements": "This kind of step is unchecked, as the check had no such case. A check on 9 measured activation energies (of β-hydride elimination from alkyls of B, Al and Ga, and of the decay of SiH4, Si2H6 and GeH4) missed its marks, as only 5 gave a saddle in PBE0. With ωB97M-V added for such saddles, 9 of the same cases give one, and ωB97M-V is off by a mean of 10 kJ/mol (6.3%), and most on Si2H6, whose saddle lies under its products. Its changes between like molecules are 83% off, and too few are clear for a verdict.", "from_the_separate_reactants_to_the_saddle_without_tunnelling": {"enthalpy_at_298_K_kJ_per_mol": {"ωB97M-V": 41.1, "PBE0-D3(BJ)": 40.6, "r²SCAN-D4": 32.7, "ωB97M(2)": 40.6}, "agreement": "The 4 values agree on its sign. They span 8 kJ/mol, or 21% of ωB97M-V's.", "its_parts_kJ_per_mol": {"ωB97M-V electronic energy": 44.1, "spin–orbit shift": 0.0, "PBE0-D3(BJ) zero-point energy": 4.6, "heating to 298 K": -7.5}, "PBE0-D3(BJ)_entropy_at_298_K_J_per_mol_K": -170, "ωB97M-V_Gibbs_energy_at_1_bar_kJ_per_mol": {"298 K": 92, "500 K": 125, "700 K": 157}, "D3(BJ)_dispersion's_part_of_PBE0's_value_kJ_per_mol": -15.6}, "saddle_in_PBE0-D3(BJ)": {"imaginary_wavenumber_cm⁻¹": 439, "breaking": [{"bond": "O–H", "length_Å": 1.318, "order": 0.32}, {"bond": "V–O", "length_Å": 2.05, "order": 0.4}], "forming": [{"bond": "O–H", "length_Å": 1.102, "order": 0.51}, {"bond": "V–O", "length_Å": 2.066, "order": 0.4}], "moving_hydrogen's_intrinsic_charge_e": 0.37, "centre's_intrinsic_charge_e": 1.52, "atoms_Å": "V 0.000 0.000 0.000; C -2.075 2.582 0.249; C -1.862 1.969 -1.127; C -0.924 2.831 -1.961; C -3.196 1.788 -1.835; O -1.304 0.662 -1.014; H -2.545 3.563 0.155; H -2.725 1.947 0.853; H -1.126 2.701 0.770; H 0.045 2.914 -1.469; H -1.341 3.832 -2.093; H -0.783 2.387 -2.948; H -3.046 1.321 -2.810; H -3.690 2.750 -1.984; H -3.853 1.147 -1.244; C 2.935 0.323 -2.290; C 2.046 -0.903 -2.309; C 2.868 -2.161 -2.545; C 0.963 -0.760 -3.369; O 1.433 -1.056 -1.016; H 3.706 0.223 -1.525; H 3.426 0.439 -3.258; H 2.353 1.219 -2.078; H 3.371 -2.113 -3.512; H 3.622 -2.270 -1.765; H 2.229 -3.045 -2.533; H 0.330 -1.649 -3.401; H 0.332 0.105 -3.162; H 1.415 -0.632 -4.354; C 3.056 2.715 0.507; C 2.073 1.744 1.146; C 2.798 0.497 1.639; C 1.353 2.425 2.303; O 1.102 1.407 0.164; H 3.777 3.071 1.245; H 3.603 2.239 -0.307; H 2.520 3.576 0.104; H 3.265 -0.032 0.809; H 2.100 -0.182 2.133; H 3.573 0.769 2.359; H 2.061 2.689 3.092; H 0.867 3.339 1.959; H 0.595 1.761 2.720; C -1.467 -0.309 3.807; C -1.389 -1.027 2.467; C -2.771 -1.152 1.845; C -0.734 -2.391 2.619; O -0.563 -0.220 1.637; H -2.087 -0.872 4.506; H -0.471 -0.200 4.238; H -1.900 0.685 3.680; H -3.421 -1.744 2.492; H -2.701 -1.640 0.874; H -3.221 -0.167 1.715; H -1.323 -3.022 3.288; H 0.266 -2.282 3.044; H -0.657 -2.876 1.647; O -0.661 -1.871 -0.577; H 0.570 -1.739 -1.032; H -1.318 -1.736 -1.263"}}, "rates": {"method": "Transition-state theory for this one path, with no tunnelling or recrossing, for a free precursor molecule in 100 Pa of the co-reactant. It's capped where the step or its reverse would outrun the collisions of hard spheres 5 Å across. Where the two bind by over about 90 kJ/mol, most of the precursor can be held as their complex, and reacts more slowly than this. It's the forward rate alone, in the high-pressure limit, so a small molecule at a reactor's pressure can be far slower, and a surface far faster. The rates aren't checked against measurements, and an error of 10 kJ/mol changes one 8-fold at 300 °C. The methods share their entropies, whose error can be tenfold too, and isn't in the spread.", "200 °C": {"log10_of_the_rate_per_s": {"ωB97M-V": -3.3, "PBE0-D3(BJ)": -3.3, "r²SCAN-D4": -2.4, "ωB97M(2)": -3.2}, "spread_across_methods_in_powers_of_ten": 0.9, "in_ωB97M-V": {"set_by": "the saddle", "ΔH_kJ_per_mol": 41, "log10_of_the_prefactor_of_exp(−ΔH/RT)_per_s": 1.2}}, "300 °C": {"log10_of_the_rate_per_s": {"ωB97M-V": -2.4, "PBE0-D3(BJ)": -2.3, "r²SCAN-D4": -1.6, "ωB97M(2)": -2.3}, "spread_across_methods_in_powers_of_ten": 0.8, "in_ωB97M-V": {"set_by": "the saddle", "ΔH_kJ_per_mol": 41, "log10_of_the_prefactor_of_exp(−ΔH/RT)_per_s": 1.4}}, "400 °C": {"log10_of_the_rate_per_s": {"ωB97M-V": -1.7, "PBE0-D3(BJ)": -1.7, "r²SCAN-D4": -1.1, "ωB97M(2)": -1.7}, "spread_across_methods_in_powers_of_ten": 0.7, "in_ωB97M-V": {"set_by": "the saddle", "ΔH_kJ_per_mol": 42, "log10_of_the_prefactor_of_exp(−ΔH/RT)_per_s": 1.5}}}, "species": [{"species": "V(OtBu)4", "name": "tetrakis(tert-butoxo)vanadium", "formula": "C16H36O4V", "spin": "doublet", "⟨S²⟩_in_ωB97M-V": 0.756, "starts_relaxed": {"by the learned potential": 48, "by DFT, until clearly higher": 2}, "in_PBE0-D3(BJ)": {"bonds_to_the_centre": [{"ligand": "OtBu", "count": 4, "distances_Å": {"V–O": 1.772}, "bond_order": 0.94, "relaxed_force_constant_N_per_m": 371, "ligand's_intrinsic_charge_e": -0.37}], "angles_degrees": {"O–V–O": [108, 110]}, "centre's_charge_e": {"intrinsic": 1.48, "Bader": 2.16}, "centre's_intrinsic_spin_population": 1.01, "dipole_moment_D": 0.0, "highest_filled_level_eV": -5.89, "orbital_gap_eV": 4.42, "zero_point_energy_kJ_per_mol": 1322.0, "entropy_at_298_K_J_per_mol_K": 756, "strongest_harmonic_infrared_bands_[cm⁻¹,km/mol]": [[640, 221], [987, 783], [997, 393], [1211, 554], [3136, 412]], "atoms_Å": "V 0.000 0.000 0.000; C -2.338 2.697 0.159; C -1.923 1.918 -1.081; C -0.776 2.618 -1.796; C -3.102 1.728 -2.023; O -1.519 0.616 -0.673; H -2.669 3.703 -0.108; H -3.159 2.187 0.666; H -1.498 2.776 0.850; H 0.071 2.759 -1.121; H -1.091 3.599 -2.155; H -0.439 2.027 -2.649; H -2.798 1.148 -2.896; H -3.486 2.692 -2.362; H -3.905 1.192 -1.516; C 2.106 -0.584 -3.453; C 1.308 -1.208 -2.319; C 2.065 -2.373 -1.698; C -0.060 -1.660 -2.813; O 1.157 -0.198 -1.328; H 3.068 -0.227 -3.083; H 2.285 -1.311 -4.247; H 1.564 0.264 -3.874; H 2.216 -3.171 -2.427; H 3.042 -2.040 -1.344; H 1.506 -2.774 -0.850; H -0.634 -2.113 -2.002; H -0.625 -0.812 -3.202; H 0.048 -2.400 -3.609; C 2.760 2.141 0.766; C 1.941 1.315 1.746; C 2.594 -0.039 1.984; C 1.757 2.057 3.061; O 0.639 1.138 1.199; H 3.767 2.315 1.151; H 2.836 1.621 -0.191; H 2.284 3.109 0.599; H 2.731 -0.573 1.042; H 1.974 -0.653 2.639; H 3.574 0.086 2.450; H 2.721 2.253 3.534; H 1.253 3.009 2.888; H 1.148 1.466 3.747; C -1.746 -0.916 2.605; C -1.322 -2.021 1.647; C -2.488 -2.447 0.768; C -0.759 -3.207 2.416; O -0.276 -1.556 0.801; H -2.515 -1.279 3.290; H -0.893 -0.570 3.191; H -2.154 -0.065 2.056; H -3.314 -2.825 1.375; H -2.175 -3.237 0.083; H -2.845 -1.599 0.181; H -1.518 -3.638 3.072; H 0.091 -2.894 3.025; H -0.420 -3.978 1.722"}}, {"species": "H2O", "name": "water", "formula": "H2O", "smiles": "O", "spin": "singlet"}, {"species": "V(OH)(OtBu)3", "name": "tris(tert-butoxo)(hydroxo)vanadium", "formula": "C12H28O4V", "spin": "doublet", "⟨S²⟩_in_ωB97M-V": 0.756, "starts_relaxed": {"by the learned potential": 48, "by DFT, until clearly higher": 2}, "in_PBE0-D3(BJ)": {"bonds_to_the_centre": [{"ligand": "OH", "count": 1, "distances_Å": {"V–O": 1.794}, "bond_order": 0.92, "relaxed_force_constant_N_per_m": 363, "ligand's_intrinsic_charge_e": -0.42}, {"ligand": "OtBu", "count": 3, "distances_Å": {"V–O": 1.768}, "bond_order": 0.95, "relaxed_force_constant_N_per_m": 377, "ligand's_intrinsic_charge_e": -0.37}], "angles_degrees": {"O–V–O": [108, 109, 110]}, "centre's_charge_e": {"intrinsic": 1.5, "Bader": 2.17}, "centre's_intrinsic_spin_population": 1.01, "dipole_moment_D": 0.76, "highest_filled_level_eV": -6.06, "orbital_gap_eV": 4.46, "zero_point_energy_kJ_per_mol": 1027.1, "entropy_at_298_K_J_per_mol_K": 672, "strongest_harmonic_infrared_bands_[cm⁻¹,km/mol]": [[694, 209], [989, 852], [1210, 376], [3050, 156], [3136, 298]], "atoms_Å": "V 0.000 0.000 0.000; O -1.741 0.329 0.282; H -2.063 1.228 0.190; C -1.654 -3.175 -0.379; C -0.469 -2.646 -1.173; C 0.513 -3.761 -1.495; C -0.939 -1.961 -2.448; O 0.232 -1.717 -0.352; H -1.308 -3.656 0.537; H -2.214 -3.907 -0.963; H -2.323 -2.356 -0.111; H 0.038 -4.530 -2.107; H 0.875 -4.222 -0.575; H 1.371 -3.364 -2.041; H -1.440 -2.677 -3.102; H -0.093 -1.532 -2.987; H -1.643 -1.158 -2.219; C 2.351 2.476 -1.060; C 1.866 1.271 -1.851; C 1.725 1.608 -3.327; C 2.809 0.090 -1.661; O 0.562 0.932 -1.390; H 1.666 3.315 -1.195; H 3.344 2.783 -1.393; H 2.397 2.234 0.003; H 1.354 0.743 -3.879; H 1.019 2.429 -3.460; H 2.688 1.904 -3.750; H 2.430 -0.790 -2.181; H 2.914 -0.156 -0.603; H 3.799 0.327 -2.055; C 2.289 -1.223 2.442; C 1.155 -0.237 2.676; C -0.105 -0.962 3.129; C 1.556 0.824 3.688; O 0.903 0.448 1.451; H 3.186 -0.695 2.113; H 2.525 -1.764 3.360; H 2.007 -1.945 1.674; H -0.385 -1.733 2.409; H -0.935 -0.260 3.224; H 0.058 -1.442 4.096; H 1.791 0.368 4.652; H 0.744 1.538 3.829; H 2.436 1.366 3.337"}}, {"species": "tBuOH", "name": "tert-butanol", "formula": "C4H10O", "smiles": "CC(C)(C)O", "spin": "singlet"}], "run_times": ["search over shapes, conformers and spins, with the learned potential OrbMol-v2, 4 runs (3 to 57 atoms): 13 to 910 s each on 4 vCPUs (AMD EPYC).", "PBE0-D3(BJ) relaxations and vibrations, in the DFT code (57 atoms): 1,875 s on 32 vCPUs (AMD EPYC).", "single points in four functionals, with PBE0's charges and bond orders, in the DFT code, 2 runs (57 to 60 atoms): 954 to 999 s each on 32 vCPUs (AMD EPYC, Intel Xeon).", "PBE0-D3(BJ) relaxations and vibrations, in the DFT code, 2 runs (3 to 15 atoms): 7 to 30 s each on 4 vCPUs (AMD EPYC).", "single points in four functionals, with PBE0's charges and bond orders, in the DFT code, 2 runs (3 to 15 atoms): 13 to 38 s each on 4 vCPUs (AMD EPYC).", "PBE0-D3(BJ) relaxations and vibrations, in the DFT code (45 atoms): 6,716 s on 16 vCPUs (AMD EPYC).", "single points in four functionals, with PBE0's charges and bond orders, in the DFT code (45 atoms): 1,130 s on 16 vCPUs (AMD EPYC).", "search for the saddle point, with the learned potential OrbMol-v2 (60 atoms): 2,222 s on 4 vCPUs (Intel Xeon).", "PBE0-D3(BJ) saddle search and vibrations, in the DFT code (60 atoms): 1,590 s on 32 vCPUs (AMD EPYC)."]}